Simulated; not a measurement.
{"formula": "TaNi2Au", "space_group": "I-4m2", "property": "relaxed structure and formation energy", "method": {"name": "r²SCAN", "program": "our DFT code", "known_error": "On magnetic metals in our tests, it missed measured formation enthalpies by 0.08 eV per atom and volumes by 2% on average. Its competing phases and elements may have used any of our builds. Put on one zero, their energies agreed within 0.13 meV per atom in nine of ten, but about one magnetic run in fifty ended in another state."}, "notes": ["A learned potential took the relaxation's first steps, and DFT finished it. No distortion of lower symmetry was looked for, except any that an order of spins or orbitals brings, so the crystal may be unstable against one.", "The values with spin–orbit coupling rest on a further run, with no atom moved and the spins started along c. All the others leave it out. In our tests on six compounds, our DFT code and VASP differed by 0.01 eV per atom on average in the coupling's effect on the formation energy.", "The hull is built from a list of measured and predicted phases of these elements, in the same method. Most of those were relaxed by a learned potential and then loosely by DFT, which in a few left the potential's cell as it was.", "In our tests the cohesive energies of 22 transition metals missed by 0.4 eV per atom on average, and a compound carries its elements' errors in proportion.", "The states at the Fermi level are averaged over about 0.1 eV.", "A label such as Ni1 counts that element's sites, in the structure's order.", "The formation energy is relative to bcc Ta, ferromagnetic fcc Ni and fcc Au.", "Our list of phases has no other structure of this formula, so none was compared."], "caution": "Some of these results are doubtful; see the notes after them.", "values": {"formation_energy_eV_per_atom": -0.158, "energy_above_hull_meV_per_atom": 95, "cohesive_energy_eV_per_atom": 5.33, "band_gap_eV": 0.0, "states_at_fermi_level_per_eV_per_atom": 0.67, "unenhanced_sommerfeld_coefficient_mJ_per_K2_per_mol_of_atoms": 1.59, "density_g_per_cm3": 14.97, "volume_Å3_per_atom": 13.73, "magnetic_order": "ferromagnetic", "kind_of_order_is_decided_in_this_method": false, "net_moment_μB_per_formula_unit": 0.27, "formation_energy_with_spin_orbit_eV_per_atom": -0.187, "band_gap_with_spin_orbit_eV": 0.0, "states_at_fermi_level_with_spin_orbit_per_eV_per_atom": 0.71, "dimensions_of_bonding": 3, "is_polar": false, "nearest_neighbours_Å": {"Ni–Au": 2.61, "Ta–Ni": 2.61}, "neighbours": {"Ta": "8 Ni (4 at 2.61 and 4 at 2.73 Å) and 4 Au at 2.73 Å [cuboctahedron]", "Ni1": "4 Ta at 2.61 Å, 4 Ni at 2.73 Å and 4 Au at 2.73 Å [cuboctahedron]", "Ni2": "4 Au at 2.61 Å, 4 Ta at 2.73 Å and 4 Ni at 2.73 Å [cuboctahedron]", "Au": "8 Ni (4 at 2.61 and 4 at 2.73 Å) and 4 Ta at 2.73 Å [cuboctahedron]"}, "shortest_distances_of_other_pairs_Å": {"Ta–Ta": 3.69, "Au–Au": 3.69}, "lowest_mixture_of_other_formulas": [{"formula": "TaNi3", "space_group": "I4/mmm", "share_of_atoms": 0.667, "formation_energy_eV_per_atom": -0.341, "structure_is_from": "the Materials Project"}, {"formula": "TaAu4", "space_group": "I4/mmm", "share_of_atoms": 0.292, "formation_energy_eV_per_atom": -0.062, "structure_is_from": "Alexandria"}, {"formula": "Ta3Au2", "space_group": "I4/mmm", "share_of_atoms": 0.042, "formation_energy_eV_per_atom": -0.172, "structure_is_by_analogy": true}], "energy_above_that_mixture_meV_per_atom": 95}, "structure": {"cell": {"a": 3.694, "c": 8.052}, "sites": [["Ta", "2a", 0, 0, 0], ["Ni", "2b", 0, 0, 0.5], ["Ni", "2c", 0, 0.5, 0.25], ["Au", "2d", 0, 0.5, 0.75]], "relaxed_in": "r²SCAN", "before_relaxation": {"source": "a calculated one from the Alexandria database", "space_group": "I-4m2", "cell": {"a": 3.737, "c": 8.114}, "sites": [["Ta", "2a", 0, 0, 0], ["Ni", "2b", 0, 0, 0.5], ["Ni", "2c", 0, 0.5, 0.25], ["Au", "2d", 0, 0.5, 0.75]]}}, "notes_on_the_results": {"notes": ["The magnetic order is undecided, since the lowest states are too close to rank with confidence. DFT often gives a metal weak moments that the real one lacks, so this one's may not be real."]}, "run_times": {"relaxation_and_ground_state": ["The learned potential PET-OMat, first guess at the structure, which DFT may not use (4 atoms): 11 s on 4 vCPUs (Intel Xeon).", "Our DFT code, r²SCAN single point, 8 runs: from 6 s (4 atoms, 600 k-points, light settings) to 48 s (8 atoms, 300 k-points, spin-polarised, light settings) on 4 vCPUs, summing to 2.5 min.", "Our DFT code, r²SCAN relaxation (4 atoms, 800 k-points, 5 steps): 13 s on 4 vCPUs (AMD EPYC).", "Our DFT code, r²SCAN relaxation, 3 runs (4 atoms, 3,888 k-points): from 9 s (4 steps) to 42 s (spin-polarised, 5 steps) on 16 vCPUs, summing to 76 s.", "Our DFT code, r²SCAN single point with band energies (4 atoms, 3,888 k-points, bands at 336 k-points, spin-polarised): 23 s on 16 vCPUs (AMD EPYC).", "Our DFT code, r²SCAN single point with density of states (4 atoms, 3,087 k-points, spin-polarised): 14 s on 16 vCPUs (AMD EPYC).", "Our DFT code, r²SCAN+SOC single point with density of states (4 atoms, 3,087 k-points): 28 s on 16 vCPUs (AMD EPYC).", "Together these used 49 vCPU-minutes."]}}